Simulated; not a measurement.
{"formula": "HgPaCl2", "space_group": "R-3m", "property": "relaxed structure and formation energy", "method": {"name": "r²SCAN+rVV10", "program": "dft", "known_error": "On compounds of Pa to Cm in our tests, with or without rVV10, it missed over 50 measured formation enthalpies by 0.07 to 0.08 eV per atom and 147 volumes by 2.2% on average. Its competing phases and elements may have used any of our builds. Put on one zero, their energies agreed within 0.13 meV per atom in nine of ten, but about one magnetic run in fifty ended in another state."}, "notes": ["A learned potential took the relaxation's first steps, and DFT finished it. No distortion of lower symmetry was looked for, except any that an order of spins or orbitals brings, so the crystal may be unstable against one.", "The values with spin–orbit coupling rest on a further run, with no atom moved. All the others leave it out. With Pa to Cm we haven't tested the coupling's effect on the formation energy against measurement, and it can differ much between functionals and between programs.", "The hull is built from a list of measured and predicted phases of these elements, in the same method. Most of those were relaxed by a learned potential and then loosely by DFT, which in a few left the potential's cell as it was.", "In our tests the cohesive energies of Th to Cm missed by up to 1 eV per atom.", "The states at the Fermi level are averaged over about 0.1 eV.", "Our list of phases has no other structure of this formula, so none was compared.", "Few compounds of Pa have been made, so a missing competing phase is likelier than usual.", "Protactinium has no stable isotope, so this crystal is radioactive.", "DFT can miss strong correlation in the 5f bands of protactinium, so the real states at the Fermi level may be quite different."], "structure": {"cell": {"a": 3.38, "c": 32.497}, "sites": [["Hg", "3a", 0, 0, 0], ["Pa", "3b", 0, 0, 0.5], ["Cl", "6c", 0, 0, 0.1051]], "relaxed_in": "r²SCAN+rVV10", "before_relaxation": {"source": "a calculated one from the Alexandria database", "space_group": "R-3m", "cell": {"a": 3.435, "c": 35.472}, "sites": [["Hg", "3a", 0, 0, 0], ["Pa", "3b", 0, 0, 0.5], ["Cl", "6c", 0, 0, 0.1108]]}}, "values": {"formation_energy_eV_per_atom": -1.361, "energy_above_hull_meV_per_atom": 127, "cohesive_energy_eV_per_atom": 3.92, "band_gap_eV": 0.0, "states_at_fermi_level_per_eV_per_atom": 0.51, "unenhanced_sommerfeld_coefficient_mJ_per_K2_per_mol_of_atoms": 1.2, "density_g_per_cm3": 7.79, "volume_Å3_per_atom": 26.79, "magnetic_order": "none", "list_of_orders": [{"order": "spins opposed in all of the Pa–Pa pairs at 11.01 Å (0.3 μB on Pa)", "energy_meV_per_magnetic_atom": -15.0}, {"order": "parallel spins (0.2 μB on Pa)", "energy_meV_per_magnetic_atom": -4.7}, {"order": "no moments", "energy_meV_per_magnetic_atom": 0}], "formation_energy_with_spin_orbit_eV_per_atom": -1.347, "band_gap_with_spin_orbit_eV": 0.0, "states_at_fermi_level_with_spin_orbit_per_eV_per_atom": 0.49, "dimensions_of_bonding": 2, "is_polar": false, "nearest_neighbours_Å": {"Pa–Cl": 2.8, "Hg–Hg": 3.38}, "neighbours": {"Hg": "6 Hg at 3.38 Å", "Pa": "6 Cl at 2.80 Å and 6 Pa at 3.38 Å", "Cl": "3 Pa at 2.80 Å"}, "lowest_mixture_of_other_formulas": [{"formula": "PaCl3", "space_group": "P6_3/m", "share_of_atoms": 0.667, "formation_energy_eV_per_atom": -2.192, "structure_is_by_analogy": true}, {"formula": "PaHg2", "space_group": "P6/mmm", "share_of_atoms": 0.25, "formation_energy_eV_per_atom": -0.105, "structure_is_by_analogy": true}, {"formula": "Hg", "share_of_atoms": 0.083}], "energy_above_that_mixture_meV_per_atom": 127}, "notes_on_the_results": {"notes": ["Through its 6 Cl, Pa shares edges with 6 Pa. That count leaves out Hg.", "The strongest bonds, judged by their lengths, form layers, and the shortest contact between those is Hg–Cl at 3.41 Å.", "The formation energy is relative to solid Hg, tetragonal Pa and Cl₂ molecules.", "This is the lowest state found from six collinear starts. The list's distances and energies, per Pa, are from rougher runs with fewer k-points, on the structure relaxed from parallel spins. With the two compared states relaxed and with the full k-points, the lowest of them loses its moments."]}, "run_times": {"relaxation_and_ground_state": ["The learned potential PET-MAD, first guess at the structure, which DFT may not use (4 atoms): 11 s on 4 vCPUs (Intel Xeon).", "r²SCAN+rVV10 single point, 9 runs: from 7 s (4 atoms, 196 k-points, light settings) to 27 s (8 atoms, 98 k-points, spin-polarised, light settings) on 4 vCPUs (Intel Xeon), summing to 2.2 min.", "r²SCAN+rVV10 relaxation, 8 runs: from 12 s (4 atoms, 432 k-points, spin-polarised, 6 steps) to 36 s (8 atoms, 1,024 k-points, spin-polarised, 4 steps) on 16 vCPUs, summing to 2.6 min.", "r²SCAN+rVV10 relaxation, 2 runs (8 atoms, 484 k-points, spin-polarised, 5 steps): 2.2 to 4.9 min each on 16 vCPUs.", "r²SCAN+rVV10 single point, 2 runs (8 atoms, 484 k-points, spin-polarised): 55 s to 2.4 min each on 16 vCPUs.", "r²SCAN+rVV10 single point with band energies (4 atoms, 432 k-points, bands at 208 k-points): 18 s on 4 vCPUs (Intel Xeon).", "r²SCAN+rVV10 single point with density of states (4 atoms, 1,568 k-points): 4 s on 16 vCPUs (AMD EPYC).", "r²SCAN+rVV10+SOC single point with density of states (4 atoms, 1,568 k-points): 9 s on 16 vCPUs (AMD EPYC).", "Together these used 3.7 vCPU-hours."]}}